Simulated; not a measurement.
{"formula": "La2Zr2O7", "space_group": "Fd-3m", "property": "surface energy and band edges", "of": {"face": "(3 1 1)", "terminations": ["half a plane of O, with O at 0.14 Å beneath it as cut", "half a plane of O, with O at 0.25 Å beneath it as cut"]}, "method": {"name": "r²SCAN on a slab", "program": "dft"}, "notes": ["The cut leaves half of one plane on each side, and a face that ends in a whole plane can have very different values.", "The cut breaks 12.4 La–O (2.34 to 2.64 Å) and 9.3 Zr–O (2.11 Å) bonds per nm², for the two new faces together.", "The slab's two sides differ, so its energy and stress are their means, and any pair of numbers is in the order of the terminations.", "The slab is bare and stoichiometric. A learned potential (PET-OMat) chose its cut.", "The remaining notes are on the crystal's structure and ground state.", "The gap in r²SCAN is typically 20 to 30% too narrow, by our tests."], "caution": "Some of these results are doubtful; see the notes after them.", "values": {"mean_surface_energy_J_per_m2": null, "ionisation_energy_eV": null, "electron_affinity_eV": null}, "structure": {"origin_choice": 2, "cell": {"a": 10.814}, "sites": [["La", "16c", 0, 0, 0], ["Zr", "16d", 0.5, 0.5, 0.5], ["O", "8a", 0.125, 0.125, 0.125], ["O", "48f", 0.4184, 0.125, 0.125]], "relaxed_in": "r²SCAN", "starting_structure": "a measured one from the Crystallography Open Database", "slab": {"atoms": 132, "thickness_A": 19.6, "surface_cell": {"a": 7.65, "b": 13.24, "gamma": 106.8}}}, "ground_state": {"method": "r²SCAN", "program": "dft", "energy_above_hull_meV_per_atom": 0, "magnetic_order": "none"}, "notes_on_the_results": {"notes": ["As cut, the slab has an electric field inside, from a polar cut or from charge that passes between its sides, and it wasn't relaxed. Another termination of this face needn't have one. Such a field tilts a slab's levels, and makes its energy depend on its thickness. So its figures are unreliable, and none is given as a value.", "The remaining notes are on the crystal's structure and ground state.", "Learned potentials relaxed some other structures of this formula and put them higher, and DFT didn't calculate them, so one may still be lower."], "on_the_method": {"known_error": "None applies, since it gives no value."}}, "run_times": {"this_property": ["The learned potential PET-OMat, first guess at the structure, which DFT may not use (22 atoms): 8 s on 4 vCPUs (AMD EPYC).", "The learned potential PET-OMat, screening and relaxations of candidate slabs, 7 runs: from 75 s (at most 128 atoms, 1 face) to 5.2 min (at most 200 atoms, 1 face) on 16 vCPUs, summing to 18 min.", "r²SCAN single point, 23 runs: from 14 s (22 atoms, 66 k-points) to 77 min (176 atoms, 6 k-points, cell with vacuum) on 16 vCPUs, summing to 4.3 h.", "r²SCAN single point, 6 runs (22 atoms): from 7 s (36 k-points) to 28 s (90 k-points) on 4 vCPUs (AMD EPYC), summing to 94 s.", "r²SCAN single point, 8 runs (cell with vacuum): from 29 min (132 atoms, 40 k-points) to 2.8 h (176 atoms, 32 k-points) on 32 vCPUs (AMD EPYC), summing to 7.7 h.", "r²SCAN relaxation in a fixed cell, 2 runs (3 k-points, cell with vacuum): 12 min (110 atoms, 6 steps) and 52 min (176 atoms, 9 steps) on 16 vCPUs (AMD EPYC).", "r²SCAN single point with band energies (176 atoms, 6 k-points, bands at 10 k-points, cell with vacuum): 36 min on 16 vCPUs (AMD EPYC).", "r²SCAN single point with band energies, 2 runs (22 atoms, bands at 1 k-point): 3 s (16 k-points) and 6 s (3×3×3 k-mesh) on 4 vCPUs (AMD EPYC).", "HSE06 single point (22 atoms, 16 k-points): 33 s on 16 vCPUs (Intel Xeon).", "HSE06 single point (110 atoms, 2 k-points, cell with vacuum): 96 min on 32 vCPUs (Intel Xeon).", "Together these used 400 vCPU-hours.", "These runs were for 11 cuts of its faces together."]}}